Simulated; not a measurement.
{"formula": "Ag3Br2F", "space_group": "Cmc2_1", "property": "effective masses", "method": {"name": "r²SCAN without spin–orbit coupling or phonons, as the bare bands' conductivity masses, averaged over each edge's carriers at 300 K", "program": "The DFT code and BoltzTraP2 26.3.1"}, "notes": ["A carrier's mass is the harmonic mean over directions.", "The distance to the next band is the least at one k-point, among the states within 0.1 eV of the edge.", "Coordinates of k are in the reciprocal axes of the conventional cell.", "The remaining notes are on the crystal's structure and ground state.", "r²SCAN puts Cu's and Ag's filled d levels too high, so such a compound's gap is typically 1 to 2 eV too narrow, and can close."], "caution": "Some of these results are doubtful; see the notes after them.", "structure": {"cell": {"a": 12.235, "b": 7.003, "c": 6.048}, "sites": [["Ag", "4a", 0, 0.0604, 0], ["Ag", "8b", 0.143, 0.4726, 0.3816], ["Br", "8b", 0.161, 0.1752, 0.6735], ["F", "4a", 0, 0.3752, 0.1254]], "relaxed_in": "r²SCAN", "starting_structure": "a calculated one from the Alexandria database"}, "values": {"electron_mass_mₑ": 0.27, "electron_masses_by_direction_mₑ": {"along b": 0.24, "along c": 0.27, "along a": 0.32}, "electron_density_of_states_mass_mₑ": 0.27, "effective_density_of_conduction_states_at_300_K_per_cm3": 3.5e+18, "conduction_bottom_at": "Γ", "distance_to_the_next_conduction_band_eV": 2.9, "hole_mass_mₑ": 0.99, "hole_masses_by_direction_mₑ": {"along b": 0.83, "along a": 1.0, "along c": 1.2}, "hole_density_of_states_mass_mₑ": 1.5, "effective_density_of_valence_states_at_300_K_per_cm3": 4.5e+19, "valence_top_at": "near k = (1, 0.28, 0)", "distance_to_the_next_valence_band_eV": 0.27}, "ground_state": {"method": "r²SCAN", "program": "dft", "energy_above_hull_meV_per_atom": 10, "magnetic_order": "none"}, "notes_on_the_results": {"notes": ["The gap of these bands, 0.85 eV, is well under HSE06's with spin–orbit coupling, 1.61, so a light band's mass is probably too light."], "on_the_method": {"known_error": "These bands' gap is far from HSE06's, which our tests don't cover, and a light band's mass can then be off by a factor of two or more."}}, "run_times": {"this_property": ["r²SCAN single point with band energies (12 atoms, 96 k-points, bands at 45 k-points): 30 s on 4 vCPUs (AMD EPYC).", "r²SCAN single point with band energies, 5 runs (12 atoms, 96 k-points): from 12 s (bands at 86 k-points) to 30 s (bands at 320 k-points) on 16 vCPUs, summing to 1.7 min.", "BoltzTraP2, band interpolation and Boltzmann transport (12 atoms, 4 bands, 600 irreducible k-points): 16 s on 4 vCPUs (Intel Xeon).", "Together these used 31 vCPU-minutes."]}}